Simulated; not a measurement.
{"formula": "VBr2Cl", "space_group": "Cmcm", "property": "magnetocrystalline anisotropy and orbital moments", "method": {"name": "r²SCAN with spin–orbit coupling, in the projected form, by second variation, without the spins' canting", "program": "dft", "known_error": "Our tests hardly cover such a crystal, and so don't give its error. r²SCAN has no unique form for spins that can tilt. On 60 random magnets with small cells, in the DFT code but with older PAW data and coarser k-meshes, the spin–orbit part in its multicollinear form, which we trust less, differed from the projected form's by a median of 21%, and had the other sign for 6."}, "notes": ["Spin–orbit coupling is added to the collinear state by second variation. In r²SCAN the spin moments within atomic spheres are V ±1.68 μB. This calculation leaves out the U, so its moments and gap differ from the ground state's. Without spin–orbit coupling, and on a rough k-mesh, the gap is about 0.8 eV.", "The anisotropy is for 0 K, and includes the dipolar energy. We haven't tested the orbital moments against measurements.", "The remaining notes are on the crystal's structure and ground state.", "In our tests on five chlorides and bromides, the gap in r²SCAN with a U was up to 1.5 eV too narrow.", "r²SCAN+U+rVV10 can choose the wrong magnetic order, or give one to a crystal that really has none."], "caution": "Some of these results are doubtful; see the notes after them.", "structure": {"cell": {"a": 11.293, "b": 6.262, "c": 6.092}, "sites": [["V", "4a", 0, 0, 0], ["Br", "8g", 0.1546, 0.1643, 0.25], ["Cl", "4c", 0, 0.7047, 0.25]], "relaxed_in": "r²SCAN+U+rVV10 (U = 1 eV on V)", "starting_structure": "a calculated one from the Open Quantum Materials Database"}, "values": {"anisotropy_constant_MJ_per_m3": 0.4, "anisotropy_energy_meV_per_magnetic_atom": 0.27, "easy_axis": "a", "hard_axis": "b", "direction_is_clear_of_the_known_error": null, "orbital_moments_μB": {"spins along a": {"V": -0.031}, "spins along c": {"V": -0.032}}}, "ground_state": {"method": "r²SCAN+U+rVV10", "program": "dft", "energy_above_hull_meV_per_atom": 39, "magnetic_order": "antiferromagnetic"}, "notes_on_the_results": {"notes": ["In the calculated order, spins are opposed in all of the V–V pairs at 3.05 Å. The real crystal's pattern can be another.", "These values may be far off, even in sign, since it is an insulator whose V has 2 of one spin's d orbitals, and none of the other's, over 80% full.", "The easiest direction comes out as a. Spins along c cost 0.268 meV per magnetic atom more, and along b, the hardest, 0.354. The barrier between the first two is K = 0.398 MJ/m³. In our tests on insulators semilocal functionals have missed by as much as this K, so which direction is easiest is in some doubt.", "In meV per magnetic atom, the energy along c less that along a is made of +0.249 from spin–orbit coupling in second variation and +0.018 from the dipolar fields between the atoms (without a sample's shape). Half the change in each element's spin–orbit energy is V +0.050, Br +0.207, Cl −0.014. That splits what two elements cause together equally between them, and would add up to the first part if second order were exact.", "Orbital moments are means over a site's atoms, projected on orthogonalised (Löwdin) atomic orbitals, in second variation, and positive where parallel to the atom's spin.", "The dipolar part is summed over the spin density of the run without spin–orbit coupling. It leaves out each atom's field on itself, taking an atom to be all the points that lie nearest to it. With touching spheres as the atoms, it would be +0.019 meV per magnetic atom, in place of +0.018.", "In its projected form, r²SCAN sees the spin density only along the direction that is being tested, so a tilt of the spins away from that direction has no exchange field. Symmetry lets the spins cant when they lie along some of these directions. The projected form leaves out the energy of that canting, which can exceed the whole anisotropy, and reverse its sign. Second variation in the multicollinear form, which includes canting but can also give an ion a false anisotropy, above all one of spin ½, would make the whole energy along c less that along a +0.134 meV per magnetic atom, in place of +0.268.", "The finest k-mesh has 432 points, with a smearing of 0.05 eV. The directions are compared by their free energies at that smearing. The PAW data and the cutoff, of 429 eV, are the defaults of the DFT code."]}, "run_times": {"this_property": ["r²SCAN single point, 2 runs (16 atoms, spin-polarised): 10 s (24 k-points) and 14 s (54 k-points) on 4 vCPUs (Intel Xeon).", "NumPy and SciPy, dipolar sum over the spin density: 9 s on 4 vCPUs (Intel Xeon).", "r²SCAN single point with force-theorem magnetic anisotropy, continued from the converged state, 2 runs (16 atoms, 54 k-points, 432-point k-mesh for the non-self-consistent bands, spin-polarised): 2.8 to 3.5 min each on 4 vCPUs (Intel Xeon).", "Together these used 27 vCPU-minutes."]}}